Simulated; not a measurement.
{"formula": "Sc2CuSb4", "space_group": "P-4m2", "property": "orbital make-up of the electronic states", "method": {"name": "r²SCAN, with Löwdin's projections of the states", "program": "our DFT code", "known_error": "In our tests on 61 crystals, our DFT code and VASP agreed within 0.05 eV on a centre and 1 point on a share nine times in ten, but another choice of orbitals often changes a share by 10 to 60% of itself, and typically moves a centre by 0.1 eV, or by 0.3 for an early metal's d and 0.7 for a metal's p."}, "notes": ["Our DFT code projects the states on free atoms' orbitals, made orthogonal by Löwdin's method, and our own script averages over energy, so counts and shares are approximate.", "A shell's centre is the mean energy of the middle 80% of its filled states, over all its element's atoms, and its marks are the means around their 10% and 90% points. Its count includes its share of the bonds, so a formally empty shell has one too.", "Energies are from the Fermi level, and states are counted down to −12 eV, or −17 for Sc 3d, Sb 5s and Sb 5p. A shell may have gaps between its marks, so its centre is a mean and needn't be a level. Weight in a distant band can pull a mark far out, and the centre too.", "Densities of states are of both spins, and are converged to about 5%, except beside narrow peaks and in dips. Those at the Fermi level are averaged over about 0.1 eV, so beside a steep edge they take in its tail.", "The rest of the states lies in shells that aren't named, such as most elements' outer s, or in no orbital, as between the atoms. Most metals' empty p shells aren't projected on, so their neighbours' counts and shares take in part of that weight.", "The d shell of Sc is wide enough to take in part of the neighbours' states, so its weight in the filled states and at the Fermi level can be too high.", "These states are calculated without spin–orbit coupling, which would split Sb 5p."], "values": {"filled_shells": {"Sc 3d": {"electrons_per_atom": 1.9, "centre_eV": -1.94, "lower_mark_eV": -6.5, "upper_mark_eV": -0.4}, "Cu 3d": {"electrons_per_atom": 9.7, "centre_eV": -3.77, "lower_mark_eV": -4.4, "upper_mark_eV": -2.6}, "Sb 5s": {"electrons_per_atom": 1.7, "centre_eV": -9.43, "lower_mark_eV": -11.6, "upper_mark_eV": -4.4}, "Sb 5p": {"electrons_per_atom": 3.6, "centre_eV": -3.06, "lower_mark_eV": -6.5, "upper_mark_eV": -0.8}}, "states_at_the_fermi_level_per_eV_per_atom": 0.37, "mean_states_per_eV_per_atom_in_ranges_from_the_fermi_level": {"−1.5 to 0 eV": 0.53, "−0.3 to 0 eV": 0.41, "0 to 0.3 eV": 0.3, "0 to 1.5 eV": 0.35}, "shares_at_the_fermi_level_percent": {"Sb 5p": 54, "Sc 3d": 32, "Sb 5s": 5, "Cu 3d": 4, "the rest": 5}, "states_at_the_fermi_level_per_eV_per_atom_of_its_element": {"Sc 3d": 0.42, "Cu 3d": 0.11, "Sb 5s": 0.032, "Sb 5p": 0.35}}, "structure": {"cell": {"a": 4.232, "c": 9.036}, "sites": [["Sc", "2g", 0, 0.5, 0.239], ["Cu", "1a", 0, 0, 0], ["Sb", "1c", 0.5, 0.5, 0.5], ["Sb", "1d", 0, 0, 0.5], ["Sb", "2g", 0, 0.5, 0.8508]], "relaxed_in": "r²SCAN", "starting_structure": "a calculated one, made by putting other elements into a structure from the Materials Project or the Crystallography Open Database and relaxing it with the learned potential PET-OMat"}, "ground_state": {"method": "r²SCAN", "program": "our DFT code", "energy_above_hull_meV_per_atom": 71, "magnetic_order": "none"}, "notes_on_the_results": {"notes": ["Within 1.5 eV of the Fermi level the density of states, per eV and atom and averaged over about 0.1 eV, is highest (0.80) at the upper end of that range. Within 1.5 eV of the Fermi level it is lowest (0.24) at +1.10 eV."]}, "run_times": {"this_property": ["Our DFT code, r²SCAN single point with density of states (7 atoms, 324 k-points, 2,048-point k-mesh for the density of states): 42 s on 16 vCPUs (AMD EPYC)."]}}